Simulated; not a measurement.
{"formula": "Zr2SeS3", "space_group": "C2/m", "property": "point defect", "of": {"defect": "Cl on S's site", "site": ["S", "4i", 0.3677, 0, 0.0549]}, "method": {"name": "HSE06 supercell at one k-point, with the atoms held where r²SCAN+rVV10 left them after a search in PBEsol, and corrected for its size", "program": "VASP 6.6.1, with our DFT code for the band gap and the permittivities, and pydefect 0.10.1 for the correction"}, "notes": ["Only the nearest neighbours are listed, so longer bonds may be left out.", "A shallow level's depth isn't the hybrid's own, since the model takes its mass and permittivity from the study in r²SCAN."], "caution": "Some of these results are doubtful; see the notes after them.", "structure": {"cell": {"a": 16.075, "b": 3.707, "c": 12.832, "beta": 130.54}, "sites": [["Zr", "4i", 0.2457, 0, 0.1206], ["Zr", "4i", 0.2528, 0, 0.626], ["Se", "4i", 0.1209, 0, 0.6865], ["S", "4i", 0.1314, 0, 0.1949], ["S", "4i", 0.3677, 0, 0.0549], ["S", "4i", 0.3662, 0, 0.5518]], "relaxed_in": "r²SCAN+rVV10", "starting_structure": "a calculated one from the Alexandria database"}, "values": {"host_band_gap_eV": 1.34, "stable_charges": [1, 0], "transition_levels": [{"charges": "+1/0", "above_valence_band_eV": 1.33, "below_conduction_band_eV": 0.01, "kind": "shallow donor"}]}, "ground_state": {"method": "r²SCAN+rVV10", "program": "our DFT code", "energy_above_hull_meV_per_atom": 10, "magnetic_order": "none"}, "notes_on_the_results": {"notes": ["Charges from +1 to −1 were calculated, in a supercell of 48 atoms whose images lie 9.8 Å apart. There, at one mean-value k-point, away from Γ, VASP relaxed twelve defect structures with PBEsol, and then, with r²SCAN+rVV10, the best at each charge that the defect held. A relaxation stops, often at its first step in the second functional, once it is predicted to gain under 4 meV more in the first or 8 meV in the second, and that gain is counted. One that runs out of steps may have up to 50 meV left. The size correction (after Kumagai and Oba) uses a static permittivity of 5 to 46 by axis. Of three sites it is on the one that is lowest at a charge of +1, by 0.00 and 0.02 eV in PBEsol. Its other charges were started only there, and on another site its levels may differ.", "VASP then ran HSE06 on two of the defect's structures and on the perfect cell, with the atoms held. Those are the states that were stable in r²SCAN or might become so, and the hybrid hasn't tested any other charge. The valence-band top is the perfect cell's highest level, moved by r²SCAN's step from its k-point to the true top, and the gap of 1.3 eV is HSE06's by our DFT code.", "As the Fermi level rises through the gap, the defect's charge goes from +1 to 0. (+1/0) is shallow: no deeper state of its electron was found, and a hydrogen-like model with a calculated band mass of 0.51 free-electron masses binds it by roughly 0.014 eV. No negative state was found to be stable in the gap.", "Counting from the valence-band top, the study from r²SCAN+rVV10's energies, in the same gap, has (+1/0) shallow, about 0.014 eV from the conduction-band bottom by a hydrogen-like model.", "At a charge of +1, it has 3 Zr at 2.71 to 2.75 Å, where S had 3 Zr at 2.55 to 2.59 Å.", "In HSE06 some of the charge is in a band at a charge of 0, so that state is left out.", "At a charge of −1 the extra electrons spread widely from each of the search's usual starting structures that settled in PBEsol, whose conduction band lies too low. So four distorted starting structures were relaxed again at a k-point where that band lies 0.28 eV higher. None gave a settled structure with those electrons localised in the gap. A DX centre isn't ruled out.", "These further numbers aren't settled. A state at a charge of 0 isn't counted, since some of the charge is in a band. If it is counted, then by HSE06's own states, at +1 and 0, (+1/0) lies 0.06 eV inside the conduction band. The energy of so spread an electron depends on the cell. At its one k-point, the perfect crystal's lowest empty level lies 0.26 eV above the conduction-band bottom, and the electron gains up to 0.11 eV by exchange with itself.", "The remaining notes are on the crystal's structure and ground state.", "At its size, the gap in r²SCAN+rVV10 is typically 20 to 40% too narrow, by our tests, and can be under half the real one."], "on_the_method": {"known_error": "Twenty donors' levels were 0.13 eV from measured ones on average, but the eight deeper than 0.1 eV were 0.3 off and the worst 1.2."}}, "run_times": {"this_property": ["Our DFT code, r²SCAN single point, 2 runs (12 atoms): 14 s (36 k-points) and 24 s (135 k-points) on 4 vCPUs (AMD EPYC).", "Our DFT code, r²SCAN single point with band energies, 2 runs (12 atoms, 80 k-points): 9 s (bands at 69 k-points) and 15 s (bands at 157 k-points) on 16 vCPUs (AMD EPYC).", "Our DFT code, HSE06 single point with band energies (12 atoms, 60 k-points, bands at 4 k-points): 2.8 min on 16 vCPUs (AMD EPYC).", "Our DFT code, r²SCAN single point with band energies (12 atoms, 81 k-points, bands at 4 k-points): 12 s on 4 vCPUs (AMD EPYC).", "Our DFT code, r²SCAN DFPT Γ-point phonons, permittivity and Born charges with their ground state (12 atoms, 80 k-points, 320-point k-mesh for the density and further k-points of its own for the field's response): 2.5 min on 16 vCPUs (AMD EPYC).", "pydefect, finite-size charge corrections, 12 runs: 2 to 3 s each on 4 vCPUs (AMD EPYC), summing to 33 s.", "Its runs, timed or not, include those on the perfect crystal, and the semilocal search for the defect's structures."]}}